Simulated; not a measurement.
{"molecule": "TaCl(NMe2)", "what": "The cross section and rate for the ionisation of chloro(dimethylamido)tantalum by electrons, with its polarisability, in the gas", "formula": "C2H6ClNTa", "ligands": {"NMe2": "dimethylamido"}, "about": "Each species is calculated as one molecule in vacuum, in its lowest form found. Molecules are chosen to fill series, and some have never been made.", "series": ["The ions of MCl(NMe2), in the gas", "The ions of TaClX, in the gas", "The ions of TaClₙ(NMe2), in the gas", "The ions of TaCl₂₋ₙ(NMe2)ₙ, in the gas"], "method": {"structure": "The lowest form found of the neutral, a doublet, from starts that the learned potential OrbMol-v2 proposed. It was relaxed in ωB97X-D3(BJ), in PySCF.", "cross_section": "The binary-encounter-Bethe (BEB) model of Kim and Rudd (Phys. Rev. A 50, 3954), a formula with no fitted constant, on the binding and kinetic energies of Hartree–Fock orbitals from PySCF 2.15.1. Those are in def2-TZVP. The level with the largest share (87%) of the orbital that ωB97X-D3(BJ)'s ion lacks is moved to ωB97M-V's vertical ionisation energy, as is any that lies above that, and the others keep Hartree–Fock's energies, which are often too deep. The rates depend strongly on those levels, so they're rougher than the peak. It's the total over all the ions that a collision gives, but leaves out excitation followed by autoionisation. Orbitals of like energies are listed together. Atoms beyond Ne have that basis uncontracted, and SBKJC core potentials, after Huo and Kim (Chem. Phys. Lett. 319, 576). Ionisation from those cores is left out.", "on_G₀W₀'s_levels": "The same sum, on ωB97X-D3(BJ)'s orbitals in that basis, with their binding energies from PySCF's G₀W₀ (density-fitted, by analytic continuation), and with no level moved. Each estimates a band of the photoelectron spectrum, without spin–orbit coupling, though beyond about 20 eV a real band often breaks up into satellites. Levels that DFT puts deeper than 40 eV only keep DFT's energies, and are marked so. A level's make-up is Löwdin's, in the free atoms' orbitals. Each spin has levels of its own, which only roughly stand for the ion's multiplets.", "dipole_and_polarisability": "ωB97M-V without its VV10 term, in PySCF, with all electrons in x2c-TZVPPall and diffuse functions. The polarisability is the electronic part alone, from the dipole in small static fields."}, "checks_against_measurements": ["On 1 measured peak cross section of a transition metal's compound, BEB on Hartree–Fock's levels is off by 0.30 Å² (2.0%), but that is too few to judge. BEB on G₀W₀'s levels is off by 9.7%.", "The rates, and the cross sections away from the peak, aren't checked.", "On 23 measured first photoelectron bands of transition metals' compounds (mostly closed shells), G₀W₀ is off by a mean of 0.25 eV (2.6%) and at most 0.7 eV, which passes the limit of 5% that was set beforehand. Their deeper levels aren't checked.", "On 16 measured polarisabilities (of hydrides, halides, three metallocenes and OsO4), ωB97M-V is off by a mean of 0.31 Å³ (3.6%), which passes the limit of 6% that was set beforehand, as do its trends. It had no case like this one, so this counts as unchecked."], "doubts": ["Some of these results are doubtful; see the notes after them."], "vertical_ionisation_energy_eV": {"ωB97M-V": 6.89, "PBE0-D3(BJ)": 6.66, "r²SCAN-D4": 6.67, "B2GP-PLYP-D3(BJ)": 6.67, "CCSD(T)": 6.82}, "Hartree–Fock_orbitals_[binding_eV,kinetic_eV,electrons]": [[7.3, 24.8, 1, "moved to the ionisation energy"], [8.1, 24.9, 1], [8.5, 39.4, 1], [10.3, 39.2, 2], [12.3, 26.6, 2], [12.5, 22.5, 2], [13.1, 33.4, 2], [13.9, 30.2, 2], [14.8, 33.1, 2], [15.4, 27.6, 2], [17.0, 33.9, 2], [17.5, 26.4, 2], [17.9, 29.8, 2], [23.1, 40.5, 2], [26.6, 36.9, 2], [28.7, 15.9, 2], [32.7, 47.5, 2], [47.9, 46.9, 2], [49.4, 46.0, 3], [50.3, 45.5, 1], [87.8, 35.8, 2], [306.7, 435.9, 4], [423.3, 601.9, 2]], "BEB_cross_section_Å²": {"8 eV": 0.212, "10 eV": 0.969, "12 eV": 1.88, "15 eV": 3.73, "20 eV": 7.19, "30 eV": 11.9, "50 eV": 15.4, "70 eV": 16.0, "100 eV": 15.4, "200 eV": 12.1, "500 eV": 7.0, "1000 eV": 4.23}, "its_peak": {"eV": 70, "Å²": 16.0}, "BEB_rate_coefficient_for_Maxwellian_electrons_m³_per_s": {"kT = 2 eV": {"value": 1.1e-15, "with_the_methods'_highest_and_lowest_ionisation_energies": [1.1e-15, 1.2e-15]}, "kT = 3 eV": {"value": 6.1e-15, "with_the_methods'_highest_and_lowest_ionisation_energies": [6.1e-15, 6.4e-15]}, "kT = 5 eV": {"value": 3e-14, "with_the_methods'_highest_and_lowest_ionisation_energies": [3e-14, 3.1e-14]}, "kT = 10 eV": {"value": 1.3e-13, "with_the_methods'_highest_and_lowest_ionisation_energies": [1.3e-13, 1.3e-13]}}, "on_G₀W₀'s_levels": {"G₀W₀_levels_[binding_eV,kinetic_eV,electrons,make-up]": [[6.6, 22.0, 1, "52% Ta 6s, 43% Ta 5d"], [7.1, 31.1, 2, "69% Ta 5d, 26% Ta 6s"], [9.6, 40.0, 2, "60% N 2p"], [11.5, 28.6, 2, "74% Cl 3p"], [11.8, 22.8, 2, "88% Cl 3p"], [12.2, 32.9, 2, "50% Cl 3p"], [13.0, 30.7, 2, "50% Cl 3p"], [14.0, 33.6, 2, "50% C 2p, 32% H 1s"], [14.7, 28.3, 2, "59% C 2p, 37% H 1s"], [15.9, 35.2, 2, "46% C 2p, 29% N 2p"], [16.3, 26.8, 2, "52% C 2p, 24% H 1s"], [16.6, 30.1, 2, "45% C 2p, 22% H 1s"], [20.7, 41.5, 2, "31% H 1s, 23% C 2s"], [23.7, 38.2, 2, "47% C 2s, 30% H 1s"], [24.2, 16.0, 2, "89% Cl 3s"], [28.1, 48.2, 2, "42% N 2s, 26% C 2s"], [44.6, 46.6, 4, "98% Ta 5p", "DFT's"], [45.3, 46.0, 2, "98% Ta 5p", "DFT's"], [79.3, 36.5, 2, "98% Ta 5s", "DFT's"], [280.8, 435.5, 4, "99% C 1s", "DFT's"], [392.6, 601.4, 2, "100% N 1s", "DFT's"]], "BEB_cross_section_Å²": {"8 eV": 0.606, "10 eV": 1.7, "12 eV": 2.89, "15 eV": 5.27, "20 eV": 9.24, "30 eV": 14.4, "50 eV": 18.0, "70 eV": 18.4, "100 eV": 17.5, "200 eV": 13.5, "500 eV": 7.77, "1000 eV": 4.67}, "its_peak": {"eV": 66, "Å²": 18.4}, "BEB_rate_coefficient_for_Maxwellian_electrons_m³_per_s": {"kT = 2 eV": 1.9e-15, "kT = 3 eV": 9.2e-15, "kT = 5 eV": 4e-14, "kT = 10 eV": 1.6e-13}, "agreement": "Its first level, at 6.55 eV, is 4% below ωB97M-V's vertical ionisation energy without its spin–orbit shift. Its peak is 15% above that on Hartree–Fock's levels, and its rate at kT = 3 eV is 51% above theirs."}, "in_ωB97M-V": {"dipole_moment_D": 4.06, "mean_polarisability_Å³": 16.2}, "atoms_in_ωB97X-D3(BJ)_Å": "Ta 0.000 0.000 0.000; Cl -1.814 1.383 -0.144; C 0.909 -1.560 2.626; N 0.951 -1.114 1.254; C 2.064 -1.637 0.468; H 1.819 -1.264 3.162; H 0.049 -1.112 3.125; H 0.818 -2.652 2.681; H 2.025 -1.243 -0.570; H 2.026 -2.728 0.379; H 3.031 -1.328 0.878", "notes_on_the_results": {"doubts": ["The methods disagree on the spin of TaCl(NMe2): the quartet is lower in PBE0-D3(BJ) and r²SCAN-D4, by up to 0.08 eV. The relaxed TaCl(NMe2) is taken as the doublet in every method.", "In ωB97M-V, TaCl(NMe2) is a mixture of spins (⟨S²⟩ is 0.94, against 0.75 for a pure doublet), and no energy is corrected for that."]}, "run_times": ["ωB97X-D3(BJ) relaxations of a neutral species, with its vibrations, and its single points in four functionals and with spin–orbit coupling, and its ions at that structure, its Hartree–Fock orbitals and its dipole in small fields, in PySCF (11 atoms): 2,441 s on 8 vCPUs (AMD EPYC).", "ωB97X-D3(BJ) single points of a neutral and its cation, with the neutral's Hartree–Fock orbitals and G0W0 levels, in PySCF (11 atoms): 154 s on 4 vCPUs (Intel Xeon)."]}